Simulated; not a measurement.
{"material": "amorphous Sb₂₀Ge₁₄Se₅₀Te₁₆", "nominal_atomic_percent": {"Ge": 14.0, "Sb": 20.0, "Se": 50.0, "Te": 16.0}, "how_its_cells_were_made": "A learned potential (a NEP) cooled 6 melts of about 100 atoms (starting temperature 1200 K) at 0.7 K/ps, under 0.3 GPa, and another, PET-MAD, annealed them. VASP, in r²SCAN+rVV10 without spin, then relaxed each glass's atoms and volume at 0 K. The melts were cooled under a load, which was chosen to bring six trial glasses near their measured densities. So fast a quench leaves more disorder than a real glass has, and the composition may really crystallise or unmix.", "cell": "Number 2 of 6. One cell's values scatter about the glass's.", "atoms_in_the_cell": {"Ge": 14, "Sb": 20, "Se": 50, "Te": 16}, "structure": {"method": "A learned potential's quench, last relaxed in r²SCAN+rVV10 by our DFT code.", "cubic_cell_side_angstrom": 14.724, "positions_angstrom": {"Ge": [[3.87, 4.37, 12.96], [12.43, 1.23, 9.48], [12.83, 8.32, 11.92], [10.16, 9.91, 14.0], [5.67, 12.0, 12.82], [13.82, 13.45, 6.69], [1.72, 1.64, 13.23], [4.36, 10.21, 9.89], [3.11, 1.92, 9.91], [6.3, 7.17, 3.16], [10.47, 2.29, 12.51], [1.23, 8.73, 10.36], [8.3, 0.41, 3.57], [12.81, 10.66, 9.18]], "Sb": [[5.38, 12.05, 1.45], [0.71, 6.91, 8.38], [7.21, 3.95, 11.16], [5.03, 10.54, 6.25], [12.94, 3.13, 6.93], [13.47, 8.19, 1.17], [1.7, 12.49, 14.55], [2.88, 13.67, 7.85], [9.61, 6.64, 13.69], [2.26, 7.43, 5.12], [6.37, 6.91, 8.67], [0.33, 0.12, 3.36], [13.02, 6.03, 4.42], [7.19, 12.56, 9.49], [5.47, 1.75, 4.96], [0.26, 10.57, 3.37], [5.15, 4.49, 1.66], [9.24, 2.65, 0.91], [9.83, 5.07, 6.01], [1.25, 3.7, 2.97]], "Se": [[11.6, 0.42, 11.56], [8.45, 1.43, 13.45], [0.17, 8.45, 6.37], [3.99, 2.1, 13.67], [6.1, 6.42, 5.48], [3.13, 6.69, 7.51], [13.94, 2.27, 2.35], [4.93, 13.22, 6.22], [4.05, 12.24, 11.09], [14.02, 14.19, 8.93], [1.25, 8.56, 2.11], [6.62, 9.87, 9.36], [3.06, 10.42, 7.92], [9.91, 7.09, 4.37], [2.69, 1.62, 7.61], [5.29, 1.01, 10.51], [1.53, 0.61, 11.11], [7.53, 5.32, 2.29], [11.98, 5.51, 7.43], [6.67, 6.51, 11.21], [0.64, 0.15, 14.69], [8.09, 1.99, 5.36], [12.3, 10.39, 12.96], [1.31, 12.96, 5.91], [2.1, 5.29, 14.27], [7.25, 9.28, 3.14], [11.01, 11.73, 10.34], [11.53, 3.14, 14.47], [13.68, 3.19, 9.6], [11.49, 3.85, 4.29], [10.91, 1.57, 7.71], [12.52, 8.3, 9.52], [5.87, 5.21, 13.88], [10.28, 8.24, 0.97], [13.35, 5.68, 1.81], [4.26, 6.94, 2.03], [0.5, 4.78, 5.25], [10.23, 0.65, 2.25], [12.67, 9.3, 3.41], [2.87, 12.41, 2.13], [5.37, 10.18, 14.29], [2.29, 1.65, 4.23], [8.84, 8.75, 12.4], [0.37, 7.9, 12.41], [7.88, 12.36, 11.95], [5.24, 13.81, 14.25], [3.5, 8.44, 11.16], [13.01, 0.21, 5.07], [3.47, 9.77, 4.39], [12.1, 6.34, 12.92]], "Te": [[0.42, 11.27, 10.19], [6.14, 1.06, 2.24], [13.96, 11.97, 1.11], [12.5, 11.19, 6.63], [9.68, 12.53, 8.27], [0.36, 3.88, 13.11], [10.0, 4.16, 10.81], [9.09, 7.33, 8.24], [3.39, 4.49, 10.38], [6.48, 1.29, 8.31], [9.55, 12.25, 0.3], [4.45, 4.4, 4.94], [8.15, 12.66, 4.39], [7.3, 4.01, 8.31], [8.29, 8.63, 5.65], [10.25, 11.66, 2.92]]}}, "density": {"method": "The volume that VASP's r²SCAN+rVV10 gave after the learned potential's quench.", "known_error": "It was about 4% under the measured density in 32 chalcogenide glasses and films.", "g_per_cm3": 4.91}, "thermal_conductivity": {"method": "Calculated by the harmonic theory of Allen and Feldman, in r²SCAN+rVV10 without spin, by our plane-wave PAW DFT code. That relaxed the cell's atoms again at its volume, to 0.003 eV/Å, and found its force constants by perturbation theory, at 300 eV and Γ. They were interpolated to 4×4×4 wavevectors, with the long-ranged forces of the Born charges. A mode's diffusivity sums its couplings to the others by the heat flux, and we gave that sum's delta function a Gaussian's standard deviation of 0.34 meV, which is four spacings of the lower half of the modes. The modes have Bose–Einstein statistics, and the structure is frozen at every temperature. Anharmonicity, the long free paths of sound waves, any electrons' heat and a film's interfaces are left out.", "known_error": "It usually reads low, and it failed its check on changes. For about 35 chalcogenide glasses and films at room temperature, it gave a median of about 0.75 of the measured value, and 0.6 to 1.15 for eight in ten. Most bulk selenides read about 0.7, as did Ge₂Sb₂Te₅, the best-measured film, while one laboratory's films and two Te-rich glasses mostly read high. It followed the changes among bulk Ge–Ga–Se glasses, but among like tellurides it did worse than assuming none. Other temperatures are unchecked, and many such glasses soften or crystallise below 600 K.", "at_300_k_w_per_m_k": 0.127, "along_x_y_and_z_at_300_k_w_per_m_k": [0.118, 0.123, 0.14], "by_temperature_w_per_m_k": {"100 K": 0.118, "150 K": 0.123, "200 K": 0.125, "250 K": 0.126, "300 K": 0.127, "400 K": 0.128, "500 K": 0.128, "600 K": 0.128}}, "dielectric_response": {"method": "Perturbation theory in r²SCAN+rVV10 by our DFT code, on one shifted k-point, with the ions' part from the harmonic modes at Γ. One soft mode can dominate that part in a cell.", "known_error": "These weren't checked against measurements, and defect levels in a quenched cell's gap can inflate them. In 99 chalcogenide cells the electronic constant was a median 6% above that of a method in VASP, and the static one 9%. In this cell, the program warned that the k-points may be too few for this response.", "electronic_dielectric_constant": 9.91, "static_dielectric_constant": 18.6, "mean_born_charges_e": {"Ge": 2.47, "Sb": 2.85, "Se": -1.62, "Te": -0.67}}, "run_times": ["r²SCAN+rVV10 relaxation, perturbation theory with a field and Allen–Feldman sums in our DFT code (100 atoms): 1,046 s on 16 vCPUs (AMD EPYC)."]}